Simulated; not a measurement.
{"material": "WC on Si(110)", "family": "metallic compounds on silicon and germanium", "design": {"semiconductor": "Si", "face": "(110)", "contact": "WC"}, "name": "WC on Si(110)", "semiconductor": "Si", "semiconductor_face": "(110)", "contact": "WC", "contact_structure": "WC type", "contact_space_group": "P-6m2", "spin": "none, so any magnetic order is left out", "terminating_element": null, "segregated_element": null, "method": "Periodic cells of alternating semiconductor and contact, each with two interfaces and its own orientation of the contact, which takes the strain. The learned potential PET-MAD chose each cell's endings and arrangement. Our DFT code then relaxed all but the semiconductor's middle in r²SCAN (PAW, 480 eV). A barrier joins r²SCAN's Fermi level to the bulk's HSE06 band edges through the electrostatic potential in that middle, with spin–orbit coupling in the valence edge. It and the interface energy are means of the cell's two interfaces. The interface energy is against the bulk semiconductor and the strained contact, whose strain energy is the learned potential's, at the chemical potentials given, which are in the middle of any range that is left free, and against the pure element for any added atoms. That with no reservoir has each cell at the potentials that favour it least, of those that the two crystals allow. A relaxation has settled once its forces are under 0.12 eV/Å and the next step promises under 0.03 eV, or once they are under 0.35 eV/Å and two steps have gained under 0.03 eV.", "check_against_measurements": {"summary": "This method failed its comparison with measurements on such contacts. Against published barriers of 12 compound contacts on Si and Ge, half of them sputtered nitrides and most with one reading, it was 0.30 eV off (root mean square). The difference between two contacts was 0.36 eV off, which is worse than the 0.26 eV of predicting none, and had the right sign in only 7 of 18 pairs that differ by 0.2 eV or more. Three of the nitrides, including the worst miss, had an amorphous layer at the interface, which the calculation lacks, but it fails without them too. SiGe and interface energies are unchecked. So these values are this method's, and aren't known to be a real contact's.", "properties": {}}, "notes": ["every interface is clean and at 0 K; the search lets the outer 3 to 4 Å of each crystal mix, which for a reactive metal can take up most or all of the contact, as that may be only 11 Å thick", "the search is short and can miss the lowest arrangement, and the barriers have no image lowering or band bending", "the k-mesh is shifted to leave out the zone's centre, so states at a band's very edge aren't sampled; a negative barrier means that the Fermi level lies in the band, and its size is rough", "VASP supplied the band edges' small steps from the k-mesh to the true extrema, and the spin–orbit shift"], "electron_barrier_eV": 0.34, "hole_barrier_eV": 0.78, "hse06_band_gap_eV": 1.12, "interface_energy_J_per_m2": 2.31, "interface_energy_with_no_reservoir_J_per_m2": 2.58, "values_are": "means over the cells", "cells_without_a_result": 0, "barrier_standard_error_eV": 0.1, "barrier_standard_error_is": "from the 0.14 eV by which such a contact's cells usually scatter", "chemical_potentials_against_the_elements_eV": {"Si": 0.0, "W": -0.23, "C": -0.23}, "cells": [{"contact_face": "(0001)", "contact_strains_percent": [5.1, -1.4], "area_angstrom2": 83.7, "formula": "C44Si102W56", "electron_barrier_eV": 0.42, "hole_barrier_eV": 0.69, "interface_energy_J_per_m2": 2.6, "depth_of_the_deepest_atom_whose_bonding_differs_from_the_bulks_angstrom": 4.0, "k_mesh": [4, 4, 1], "largest_force_eV_per_angstrom": 0.115, "relaxation_settled": true, "thickest_mixed_layer_angstrom": 0.4, "contact_atoms": 100, "contact_atoms_over_3.6_angstrom_from_the_semiconductors": 58, "structure_from_the_learned_potential": {"lattice_angstrom": [[7.693, 0.0, 0.0], [0.0, 10.879, 0.0], [-1.925, -5.04, 36.925]], "species": ["W", "W", "W", "W", "W", "W", "W", "W", "W", "W", "W", "C", "C", "C", "C", "C", "C", "C", "C", "C", "C", "C", "W", "W", "W", "W", "W", "W", "W", "W", "W", "W", "W", "Si", "Si", "Si", "Si", "Si", "Si", "Si", "Si", "Si", "Si", "Si", "Si", "Si", "Si", "Si", "Si", "Si", "Si", "Si", "Si", "Si", "Si", "Si", "Si", "Si", "Si", "Si", "Si", "Si", "Si", "Si", "Si", "Si", "Si", "Si", "Si", "Si", "Si", "Si", "Si", "Si", "Si", "Si", "Si", "Si", "Si", "Si", "Si", "Si", "Si", "Si", "Si", "Si", "Si", "Si", "Si", "Si", "Si", "Si", "Si", "Si", "Si", "Si", "Si", "Si", "Si", "Si", "Si", "Si", "Si", "Si", "Si", "Si", "Si", "Si", "Si", "Si", "Si", "Si", "Si", "Si", "Si", "Si", "Si", "Si", "Si", "Si", "Si", "Si", "Si", "Si", "Si", "Si", "W", "Si", "Si", "Si", "Si", "Si", "Si", "Si", "Si", "Si", "W", "W", "W", "W", "W", "W", "W", "W", "W", "W", "W", "C", "C", "C", "C", "C", "C", "C", "C", "C", "C", "C", "W", "W", "W", "W", "W", "W", "W", "W", "W", "W", "W", "C", "C", "C", "C", "C", "C", "C", "C", "C", "C", "C", "W", "W", "W", "W", "W", "W", "W", "W", "W", "W", "W", "C", "C", "C", "C", "C", "C", "C", "C", "C", "C", "C"], "cartesian_positions_angstrom": [[7.167, 5.387, -14.787], [6.461, 2.416, -14.763], [2.264, 6.379, -14.756], [7.862, 8.362, -14.778], [0.868, 0.448, -14.757], [1.574, 3.411, -14.752], [5.055, 7.369, -14.786], [2.962, 9.349, -14.754], [5.756, 10.339, -14.758], [4.358, 4.396, -14.762], [3.664, 1.432, -14.74], [0.638, 6.708, -13.366], [7.632, 3.724, -13.373], [6.909, 0.761, -13.355], [3.389, 7.688, -13.345], [5.501, 5.694, -13.401], [1.318, 9.684, -13.36], [2.721, 4.742, -13.321], [6.209, 8.697, -13.387], [4.819, 2.725, -13.345], [2.033, 1.768, -13.334], [4.114, 10.661, -13.327], [7.151, 5.372, -12.016], [6.492, 2.411, -11.939], [2.234, 6.391, -11.861], [0.837, 0.483, -11.919], [7.846, 8.395, -11.979], [5.073, 7.343, -12.023], [5.759, 10.325, -11.9], [2.927, 9.365, -11.899], [1.579, 3.425, -11.887], [4.392, 4.365, -11.935], [3.654, 1.41, -11.848], [6.147, 8.588, -10.09], [7.581, 3.834, -10.098], [3.623, 7.782, -10.116], [0.133, 6.77, -10.104], [5.521, 5.701, -10.14], [1.149, 9.765, -10.05], [1.923, 1.748, -9.965], [4.987, 2.559, -10.005], [4.067, 10.584, -9.947], [2.902, 4.447, -9.967], [6.928, 0.756, -9.921], [2.085, 6.436, -8.982], [4.492, 6.36, -8.189], [1.832, 2.537, -7.692], [2.066, 8.253, -7.498], [3.946, 9.687, -7.712], [0.221, 9.639, -7.806], [5.894, 8.382, -7.731], [5.576, 2.71, -7.698], [7.607, 3.879, -7.756], [3.678, 4.023, -7.613], [5.831, 6.812, -5.823], [5.761, 1.345, -5.791], [1.928, 6.789, -5.698], [1.927, 1.32, -5.723], [0.013, 0.013, -5.803], [0.018, 5.397, -5.873], [3.856, 0.028, -5.732], [3.84, 5.468, -5.74], [0.0, 9.519, -3.846], [0.0, 4.08, -3.846], [3.846, 9.519, -3.846], [3.846, 4.08, -3.846], [1.923, 2.72, -3.846], [1.923, 8.159, -3.846], [5.77, 2.72, -3.846], [5.77, 8.159, -3.846], [1.923, 1.36, -1.923], [1.923, 6.8, -1.923], [5.77, 1.36, -1.923], [5.77, 6.8, -1.923], [3.846, 5.44, -1.923], [3.846, 0.0, -1.923], [0.0, 5.44, -1.923], [0.0, 0.0, -1.923], [3.846, 4.08, 0.0], [3.846, 9.519, 0.0], [0.0, 4.08, 0.0], [0.0, 9.519, 0.0], [5.77, 8.159, 0.0], [5.77, 2.72, 0.0], [1.923, 8.159, 0.0], [1.923, 2.72, 0.0], [5.77, 6.8, 1.923], [5.77, 1.36, 1.923], [1.923, 6.8, 1.923], [1.923, 1.36, 1.923], [0.0, 0.0, 1.923], [0.0, 5.44, 1.923], [3.846, 0.0, 1.923], [3.846, 5.44, 1.923], [0.0, 9.519, 3.846], [0.0, 4.08, 3.846], [3.846, 9.519, 3.846], [3.846, 4.08, 3.846], [1.923, 2.72, 3.846], [1.923, 8.159, 3.846], [5.77, 2.72, 3.846], [5.77, 8.159, 3.846], [1.907, 1.306, 5.732], [1.932, 6.802, 5.79], [5.775, 1.353, 5.76], [5.76, 6.833, 5.794], [3.858, 5.455, 5.763], [3.852, -0.019, 5.787], [-0.007, 5.48, 5.757], [-0.03, -0.027, 5.767], [3.846, 3.997, 7.592], [1.916, 2.727, 7.575], [5.827, 2.767, 7.644], [7.654, 9.478, 7.689], [0.045, 4.104, 7.647], [1.891, 8.196, 7.703], [3.826, 9.529, 7.753], [5.711, 8.115, 7.794], [0.122, 0.05, 9.502], [3.879, 0.215, 9.513], [5.9, 1.377, 9.504], [1.923, 1.537, 9.55], [5.735, 6.552, 9.596], [0.102, 5.376, 9.622], [3.916, 5.037, 9.654], [1.588, 7.393, 9.873], [2.164, 5.552, 11.4], [1.847, 2.865, 11.579], [4.154, 3.724, 11.664], [2.804, 8.4, 11.7], [4.678, 6.782, 11.722], [3.937, 10.635, 11.768], [0.136, 7.594, 11.754], [0.357, 10.508, 11.803], [6.272, 1.724, 11.782], [7.22, 4.759, 11.782], [5.926, 3.389, 13.581], [0.379, 1.395, 13.606], [2.356, 10.192, 13.62], [6.568, 6.342, 13.638], [3.188, 2.258, 13.642], [4.538, 8.358, 13.686], [3.816, 5.302, 13.68], [1.065, 4.296, 13.691], [5.303, 0.319, 13.677], [7.301, 9.185, 13.712], [1.741, 7.252, 13.709], [6.419, 1.695, 15.045], [7.087, 4.65, 15.057], [1.524, 2.642, 15.052], [4.289, 3.628, 15.053], [3.593, 0.652, 15.053], [0.78, 10.575, 15.07], [2.879, 8.593, 15.083], [4.965, 6.634, 15.083], [2.184, 5.601, 15.095], [0.081, 7.571, 15.105], [5.686, 9.575, 15.115], [5.938, 3.321, 16.461], [0.345, 1.342, 16.466], [3.145, 2.322, 16.467], [6.625, 6.283, 16.484], [2.434, 10.242, 16.478], [1.039, 4.303, 16.482], [3.834, 5.292, 16.486], [4.526, 8.267, 16.493], [5.239, 0.358, 16.481], [7.335, 9.251, 16.5], [1.734, 7.268, 16.502], [2.893, 8.59, 17.91], [0.096, 7.598, 17.918], [4.992, 6.61, 17.909], [3.597, 0.676, 17.894], [0.8, 10.569, 17.902], [5.694, 9.58, 17.91], [4.298, 3.64, 17.893], [1.5, 2.651, 17.894], [6.397, 1.668, 17.889], [2.195, 5.619, 17.911], [7.089, 4.632, 17.899], [2.438, 10.242, 19.322], [7.337, 9.252, 19.33], [4.536, 8.262, 19.328], [3.138, 2.329, 19.313], [0.342, 1.34, 19.316], [5.239, 0.352, 19.315], [3.837, 5.295, 19.324], [1.039, 4.306, 19.323], [5.938, 3.318, 19.313], [1.739, 7.273, 19.334], [6.635, 6.285, 19.327], [2.895, 8.586, 20.747], [0.101, 7.599, 20.754], [4.994, 6.609, 20.743], [3.595, 0.675, 20.725], [0.798, 10.568, 20.746], [5.697, 9.574, 20.738], [4.294, 3.644, 20.73], [1.493, 2.655, 20.736], [6.397, 1.665, 20.732], [2.195, 5.621, 20.751], [7.093, 4.633, 20.74]]}, "structure_relaxed_in_r2scan": {"lattice_angstrom": [[7.693, 0.0, 0.0], [0.0, 10.879, 0.0], [-1.885, -5.032, 37.075]], "species": ["W", "W", "W", "W", "W", "W", "W", "W", "W", "W", "W", "C", "C", "C", "C", "C", "C", "C", "C", "C", "C", "C", "W", "W", "W", "W", "W", "W", "W", "W", "W", "W", "W", "Si", "Si", "Si", "Si", "Si", "Si", "Si", "Si", "Si", "Si", "Si", "Si", "Si", "Si", "Si", "Si", "Si", "Si", "Si", "Si", "Si", "Si", "Si", "Si", "Si", "Si", "Si", "Si", "Si", "Si", "Si", "Si", "Si", "Si", "Si", "Si", "Si", "Si", "Si", "Si", "Si", "Si", "Si", "Si", "Si", "Si", "Si", "Si", "Si", "Si", "Si", "Si", "Si", "Si", "Si", "Si", "Si", "Si", "Si", "Si", "Si", "Si", "Si", "Si", "Si", "Si", "Si", "Si", "Si", "Si", "Si", "Si", "Si", "Si", "Si", "Si", "Si", "Si", "Si", "Si", "Si", "Si", "Si", "Si", "Si", "Si", "Si", "Si", "Si", "Si", "Si", "Si", "Si", "W", "Si", "Si", "Si", "Si", "Si", "Si", "Si", "Si", "Si", "W", "W", "W", "W", "W", "W", "W", "W", "W", "W", "W", "C", "C", "C", "C", "C", "C", "C", "C", "C", "C", "C", "W", "W", "W", "W", "W", "W", "W", "W", "W", "W", "W", "C", "C", "C", "C", "C", "C", "C", "C", "C", "C", "C", "W", "W", "W", "W", "W", "W", "W", "W", "W", "W", "W", "C", "C", "C", "C", "C", "C", "C", "C", "C", "C", "C"], "cartesian_positions_angstrom": [[7.13, 5.428, -14.95], [6.419, 2.455, -14.915], [2.228, 6.424, -14.912], [7.82, 8.408, -14.932], [0.835, 0.496, -14.912], [1.535, 3.452, -14.911], [5.017, 7.404, -14.927], [2.926, 9.387, -14.907], [5.724, 10.377, -14.894], [4.321, 4.427, -14.922], [3.626, 1.466, -14.884], [0.593, 6.763, -13.518], [7.585, 3.742, -13.527], [6.876, 0.816, -13.478], [3.359, 7.734, -13.467], [5.459, 5.727, -13.54], [1.265, 9.737, -13.5], [2.678, 4.792, -13.464], [6.155, 8.741, -13.501], [4.766, 2.761, -13.487], [2.0, 1.806, -13.465], [4.092, 10.687, -13.438], [7.148, 5.375, -12.216], [6.417, 2.456, -12.107], [2.177, 6.488, -12.061], [0.848, 0.572, -12.105], [7.801, 8.446, -12.162], [5.089, 7.354, -12.162], [5.783, 10.4, -12.032], [2.848, 9.405, -12.12], [1.532, 3.542, -12.078], [4.345, 4.404, -12.132], [3.57, 1.352, -11.99], [5.996, 8.587, -10.151], [7.503, 3.844, -10.188], [3.531, 7.867, -10.253], [0.021, 6.831, -10.283], [5.616, 5.539, -10.26], [0.342, 9.963, -10.088], [1.884, 1.992, -10.024], [4.799, 2.59, -10.126], [4.002, 10.418, -10.047], [3.019, 4.438, -9.952], [7.171, 1.294, -9.916], [1.995, 6.431, -9.172], [4.433, 6.257, -8.468], [1.99, 2.672, -7.712], [2.064, 8.162, -7.571], [3.905, 9.669, -7.74], [0.139, 9.474, -7.727], [5.784, 8.252, -7.713], [5.696, 2.585, -7.793], [7.673, 3.894, -7.809], [3.902, 4.058, -7.517], [5.833, 6.84, -5.774], [5.77, 1.33, -5.796], [1.942, 6.773, -5.706], [1.918, 1.353, -5.765], [0.024, -0.009, -5.808], [0.005, 5.397, -5.874], [3.839, 0.024, -5.746], [3.885, 5.484, -5.682], [0.0, 9.519, -3.846], [0.0, 4.08, -3.846], [3.846, 9.519, -3.846], [3.846, 4.08, -3.846], [1.923, 2.72, -3.846], [1.923, 8.159, -3.846], [5.77, 2.72, -3.846], [5.77, 8.159, -3.846], [1.923, 1.36, -1.923], [1.923, 6.8, -1.923], [5.77, 1.36, -1.923], [5.77, 6.8, -1.923], [3.846, 5.44, -1.923], [3.846, 0.0, -1.923], [0.0, 5.44, -1.923], [0.0, 0.0, -1.923], [3.846, 4.08, 0.0], [3.846, 9.519, 0.0], [0.0, 4.08, 0.0], [0.0, 9.519, 0.0], [5.77, 8.159, 0.0], [5.77, 2.72, 0.0], [1.923, 8.159, 0.0], [1.923, 2.72, 0.0], [5.77, 6.8, 1.923], [5.77, 1.36, 1.923], [1.923, 6.8, 1.923], [1.923, 1.36, 1.923], [0.0, 0.0, 1.923], [0.0, 5.44, 1.923], [3.846, 0.0, 1.923], [3.846, 5.44, 1.923], [0.0, 9.519, 3.846], [0.0, 4.08, 3.846], [3.846, 9.519, 3.846], [3.846, 4.08, 3.846], [1.923, 2.72, 3.846], [1.923, 8.159, 3.846], [5.77, 2.72, 3.846], [5.77, 8.159, 3.846], [1.902, 1.298, 5.724], [1.94, 6.794, 5.786], [5.768, 1.348, 5.762], [5.767, 6.836, 5.801], [3.868, 5.448, 5.769], [3.848, -0.024, 5.782], [-0.001, 5.476, 5.76], [-0.034, -0.03, 5.77], [3.843, 4.0, 7.61], [1.93, 2.708, 7.565], [5.829, 2.752, 7.646], [7.666, 9.49, 7.7], [0.05, 4.085, 7.639], [1.888, 8.178, 7.704], [3.824, 9.528, 7.745], [5.716, 8.128, 7.795], [0.162, 0.036, 9.544], [3.913, 0.177, 9.535], [5.926, 1.383, 9.53], [1.959, 1.524, 9.548], [5.709, 6.547, 9.585], [0.059, 5.294, 9.647], [3.891, 5.023, 9.676], [1.619, 7.454, 9.921], [2.061, 5.522, 11.423], [1.84, 2.857, 11.546], [4.086, 3.786, 11.668], [2.831, 8.39, 11.696], [4.863, 6.864, 11.756], [4.117, 10.492, 11.774], [0.154, 7.655, 11.766], [0.573, 10.449, 11.806], [6.255, 1.77, 11.807], [7.224, 4.649, 11.777], [5.92, 3.426, 13.645], [0.358, 1.375, 13.648], [2.422, 10.252, 13.662], [6.632, 6.362, 13.68], [3.148, 2.336, 13.726], [4.556, 8.446, 13.715], [3.834, 5.356, 13.725], [1.097, 4.349, 13.769], [5.281, 0.416, 13.757], [7.299, 9.261, 13.74], [1.771, 7.295, 13.757], [6.408, 1.737, 15.059], [7.098, 4.693, 15.069], [1.515, 2.682, 15.088], [4.284, 3.695, 15.072], [3.581, 0.716, 15.076], [0.775, 10.623, 15.059], [2.887, 8.643, 15.102], [5.002, 6.687, 15.086], [2.191, 5.653, 15.108], [0.103, 7.642, 15.1], [5.692, 9.642, 15.128], [5.941, 3.373, 16.502], [0.343, 1.384, 16.503], [3.142, 2.368, 16.519], [6.634, 6.336, 16.516], [2.438, 10.29, 16.512], [1.044, 4.349, 16.529], [3.848, 5.346, 16.521], [4.541, 8.318, 16.523], [5.239, 0.405, 16.528], [7.339, 9.3, 16.53], [1.742, 7.319, 16.533], [2.901, 8.639, 17.926], [0.1, 7.648, 17.931], [5.001, 6.662, 17.926], [3.594, 0.724, 17.919], [0.802, 10.622, 17.916], [5.698, 9.628, 17.928], [4.301, 3.695, 17.915], [1.502, 2.699, 17.919], [6.398, 1.718, 17.91], [2.201, 5.671, 17.932], [7.09, 4.684, 17.921], [2.44, 10.287, 19.336], [7.34, 9.3, 19.344], [4.54, 8.31, 19.342], [3.14, 2.376, 19.334], [0.345, 1.39, 19.334], [5.241, 0.399, 19.331], [3.842, 5.344, 19.346], [1.044, 4.356, 19.343], [5.94, 3.369, 19.332], [1.744, 7.321, 19.353], [6.639, 6.334, 19.341], [2.896, 8.633, 20.755], [0.107, 7.65, 20.766], [4.996, 6.657, 20.758], [3.595, 0.723, 20.74], [0.797, 10.618, 20.752], [5.701, 9.624, 20.748], [4.296, 3.697, 20.75], [1.496, 2.705, 20.75], [6.403, 1.72, 20.744], [2.201, 5.672, 20.768], [7.1, 4.689, 20.754]]}}, {"contact_face": "(10-10)", "contact_strains_percent": [-0.9, -4.1], "area_angstrom2": 62.8, "formula": "C40Si79W49", "electron_barrier_eV": 0.25, "hole_barrier_eV": 0.87, "interface_energy_J_per_m2": 2.02, "rough_electron_barriers_at_the_semiconductors_upper_and_lower_faces_from_the_field_in_its_middle_eV": [0.17, 0.34], "k_mesh": [6, 2, 1], "largest_force_eV_per_angstrom": 0.083, "relaxation_settled": true, "thickest_mixed_layer_angstrom": 0.2, "contact_atoms": 89, "contact_atoms_over_3.6_angstrom_from_the_semiconductors": 66, "structure_from_the_learned_potential": {"lattice_angstrom": [[0.0, 5.44, 0.0], [-11.539, 0.0, 0.0], [-0.494, 0.168, 39.809]], "species": ["W", "W", "W", "W", "W", "W", "W", "W", "C", "C", "C", "C", "C", "C", "C", "C", "W", "W", "W", "W", "W", "W", "W", "W", "Si", "Si", "Si", "Si", "Si", "Si", "Si", "W", "Si", "Si", "Si", "Si", "Si", "Si", "Si", "Si", "Si", "Si", "Si", "Si", "Si", "Si", "Si", "Si", "Si", "Si", "Si", "Si", "Si", "Si", "Si", "Si", "Si", "Si", "Si", "Si", "Si", "Si", "Si", "Si", "Si", "Si", "Si", "Si", "Si", "Si", "Si", "Si", "Si", "Si", "Si", "Si", "Si", "Si", "Si", "Si", "Si", "Si", "Si", "Si", "Si", "Si", "Si", "Si", "Si", "Si", "Si", "Si", "Si", "Si", "Si", "Si", "Si", "Si", "Si", "Si", "Si", "Si", "Si", "Si", "W", "W", "W", "W", "W", "W", "W", "W", "C", "C", "C", "C", "C", "C", "C", "C", "W", "W", "W", "W", "W", "W", "W", "W", "C", "C", "C", "C", "C", "C", "C", "C", "W", "W", "W", "W", "W", "W", "W", "W", "C", "C", "C", "C", "C", "C", "C", "C", "W", "W", "W", "W", "W", "W", "W", "W", "C", "C", "C", "C", "C", "C", "C", "C"], "cartesian_positions_angstrom": [[-7.684, 3.218, -16.006], [-7.684, 0.504, -16.005], [-4.797, 0.505, -15.996], [-10.57, 0.505, -15.996], [-10.57, 3.225, -15.996], [-4.798, 3.225, -15.996], [-1.914, 0.507, -15.981], [-1.914, 3.228, -15.979], [-6.257, 4.582, -15.169], [-9.111, 4.581, -15.169], [-0.47, 1.865, -15.138], [-3.359, 1.865, -15.138], [-9.123, 1.855, -15.131], [-6.245, 1.856, -15.131], [-0.478, 4.587, -15.123], [-3.35, 4.587, -15.121], [-9.113, 3.242, -13.486], [-6.249, 3.242, -13.488], [-6.229, 0.464, -13.463], [-9.137, 0.464, -13.461], [-0.415, 3.223, -13.454], [-3.411, 3.222, -13.455], [-3.391, 0.523, -13.45], [-0.438, 0.522, -13.45], [-1.912, 1.93, -11.827], [-4.952, 1.911, -11.768], [-10.421, 1.908, -11.771], [-1.914, 4.559, -11.765], [-10.668, 4.576, -11.735], [-7.681, 4.485, -11.721], [-4.698, 4.577, -11.735], [-7.684, 1.787, -11.619], [-1.91, 1.139, -9.636], [-7.68, 0.075, -9.591], [-11.401, 5.346, -9.588], [-3.959, 5.345, -9.586], [-5.743, 1.459, -9.566], [-9.618, 1.465, -9.572], [-1.915, 2.653, -7.766], [-7.687, 4.136, -7.675], [-9.601, 2.775, -7.658], [-5.772, 2.776, -7.658], [-3.823, 4.033, -7.675], [-0.008, 4.035, -7.676], [-1.918, 1.367, -5.783], [-9.617, 1.361, -5.77], [-5.761, 1.361, -5.77], [-0.009, -0.003, -5.776], [-7.69, 0.029, -5.749], [-3.83, -0.002, -5.776], [0.0, 4.08, -3.846], [-7.693, 4.08, -3.846], [-3.846, 4.08, -3.846], [-9.616, 2.72, -3.846], [-5.77, 2.72, -3.846], [-1.923, 2.72, -3.846], [-9.616, 1.36, -1.923], [-5.77, 1.36, -1.923], [-1.923, 1.36, -1.923], [-7.693, 0.0, -1.923], [-3.846, 0.0, -1.923], [0.0, 0.0, -1.923], [-7.693, 4.08, 0.0], [-3.846, 4.08, 0.0], [0.0, 4.08, 0.0], [-5.77, 2.72, 0.0], [-1.923, 2.72, 0.0], [-9.616, 2.72, 0.0], [-5.77, 1.36, 1.923], [-1.923, 1.36, 1.923], [-9.616, 1.36, 1.923], [-3.846, 0.0, 1.923], [0.0, 0.0, 1.923], [-7.693, 0.0, 1.923], [-3.846, 4.08, 3.846], [0.0, 4.08, 3.846], [-7.693, 4.08, 3.846], [-1.923, 2.72, 3.846], [-9.616, 2.72, 3.846], [-5.77, 2.72, 3.846], [-1.931, 1.359, 5.772], [-9.619, 1.343, 5.765], [-5.768, 1.36, 5.773], [-0.0, -0.009, 5.776], [-7.701, -0.008, 5.776], [-3.851, 0.008, 5.769], [-11.527, 4.008, 7.66], [-7.72, 4.009, 7.66], [-1.951, 2.777, 7.658], [-5.757, 2.779, 7.659], [-3.853, 4.16, 7.738], [-9.624, 2.626, 7.735], [-0.097, 5.35, 9.547], [-7.614, 5.35, 9.548], [-1.845, 1.437, 9.548], [-5.864, 1.438, 9.548], [-3.855, 0.168, 9.636], [-9.624, 1.177, 9.634], [-1.186, 2.06, 11.746], [-0.754, 4.725, 11.748], [-6.525, 2.062, 11.747], [-6.952, 4.727, 11.747], [-9.622, 2.03, 11.815], [-3.853, 4.76, 11.817], [-11.078, 3.369, 13.515], [-8.17, 3.37, 13.516], [-2.4, 3.424, 13.517], [-5.308, 3.425, 13.516], [-8.162, 0.691, 13.532], [-11.086, 0.692, 13.533], [-5.316, 0.664, 13.533], [-2.393, 0.664, 13.534], [-9.623, 4.753, 14.35], [-3.853, 2.039, 14.351], [-3.853, 4.762, 14.442], [-9.623, 2.03, 14.442], [-6.756, 2.039, 14.447], [-0.986, 4.753, 14.447], [-6.721, 4.753, 14.447], [-0.952, 2.039, 14.447], [-9.621, 3.401, 16.086], [-3.85, 3.393, 16.086], [-3.85, 0.685, 16.089], [-9.621, 0.669, 16.088], [-0.966, 0.677, 16.104], [-6.735, 3.397, 16.103], [-6.736, 0.677, 16.104], [-0.966, 3.397, 16.105], [-5.292, 2.036, 16.957], [-2.41, 2.036, 16.958], [-11.058, 2.034, 16.962], [-8.184, 2.034, 16.961], [-5.288, 4.756, 16.961], [-2.414, 4.756, 16.963], [-11.062, 4.754, 16.957], [-8.18, 4.754, 16.956], [-8.178, 0.675, 18.668], [-5.29, 0.676, 18.67], [-2.409, 0.677, 18.671], [-11.062, 0.676, 18.67], [-8.178, 3.396, 18.669], [-5.29, 3.396, 18.67], [-2.409, 3.396, 18.671], [-11.062, 3.396, 18.67], [-6.735, 2.034, 19.533], [-3.85, 2.034, 19.538], [-0.966, 2.034, 19.538], [-9.621, 2.033, 19.535], [-6.734, 4.753, 19.533], [-3.849, 4.754, 19.539], [-0.967, 4.754, 19.538], [-9.621, 4.753, 19.534], [-9.621, 0.674, 21.237], [-6.732, 0.674, 21.236], [-3.848, 0.676, 21.244], [-0.966, 0.676, 21.243], [-9.621, 3.394, 21.237], [-6.733, 3.394, 21.236], [-3.848, 3.395, 21.244], [-0.966, 3.395, 21.243], [-8.178, 2.031, 22.1], [-5.292, 2.033, 22.107], [-2.408, 2.034, 22.116], [-11.063, 2.033, 22.108], [-8.177, 4.752, 22.099], [-5.291, 4.753, 22.107], [-2.408, 4.753, 22.118], [-11.064, 4.753, 22.107]]}, "structure_relaxed_in_r2scan": {"lattice_angstrom": [[0.0, 5.44, 0.0], [-11.539, 0.0, 0.0], [-0.493, 0.193, 39.827]], "species": ["W", "W", "W", "W", "W", "W", "W", "W", "C", "C", "C", "C", "C", "C", "C", "C", "W", "W", "W", "W", "W", "W", "W", "W", "Si", "Si", "Si", "Si", "Si", "Si", "Si", "W", "Si", "Si", "Si", "Si", "Si", "Si", "Si", "Si", "Si", "Si", "Si", "Si", "Si", "Si", "Si", "Si", "Si", "Si", "Si", "Si", "Si", "Si", "Si", "Si", "Si", "Si", "Si", "Si", "Si", "Si", "Si", "Si", "Si", "Si", "Si", "Si", "Si", "Si", "Si", "Si", "Si", "Si", "Si", "Si", "Si", "Si", "Si", "Si", "Si", "Si", "Si", "Si", "Si", "Si", "Si", "Si", "Si", "Si", "Si", "Si", "Si", "Si", "Si", "Si", "Si", "Si", "Si", "Si", "Si", "Si", "Si", "Si", "W", "W", "W", "W", "W", "W", "W", "W", "C", "C", "C", "C", "C", "C", "C", "C", "W", "W", "W", "W", "W", "W", "W", "W", "C", "C", "C", "C", "C", "C", "C", "C", "W", "W", "W", "W", "W", "W", "W", "W", "C", "C", "C", "C", "C", "C", "C", "C", "W", "W", "W", "W", "W", "W", "W", "W", "C", "C", "C", "C", "C", "C", "C", "C"], "cartesian_positions_angstrom": [[-7.685, 3.196, -16.043], [-7.685, 0.48, -16.043], [-4.799, 0.484, -16.043], [-10.571, 0.484, -16.043], [-10.566, 3.203, -16.043], [-4.804, 3.203, -16.043], [-1.915, 0.485, -16.031], [-1.915, 3.208, -16.029], [-6.255, 4.565, -15.187], [-9.115, 4.565, -15.187], [-0.472, 1.842, -15.166], [-3.358, 1.842, -15.166], [-9.121, 1.829, -15.153], [-6.249, 1.83, -15.153], [-0.479, 4.573, -15.157], [-3.351, 4.573, -15.157], [-9.094, 3.204, -13.517], [-6.276, 3.205, -13.516], [-6.191, 0.446, -13.473], [-9.18, 0.445, -13.473], [-0.383, 3.205, -13.52], [-3.447, 3.204, -13.52], [-3.393, 0.507, -13.476], [-0.438, 0.507, -13.476], [-1.916, 1.977, -11.816], [-4.949, 1.945, -11.745], [-10.423, 1.945, -11.746], [-1.914, 4.486, -11.813], [-10.666, 4.532, -11.726], [-7.686, 4.492, -11.745], [-4.705, 4.532, -11.727], [-7.686, 1.757, -11.643], [-1.918, 1.169, -9.616], [-7.688, 0.069, -9.603], [-11.46, 5.302, -9.602], [-3.917, 5.303, -9.601], [-5.702, 1.426, -9.552], [-9.674, 1.425, -9.552], [-1.92, 2.653, -7.741], [-7.69, 4.139, -7.677], [-9.606, 2.774, -7.661], [-5.773, 2.774, -7.66], [-3.82, 4.034, -7.659], [-0.02, 4.033, -7.659], [-1.921, 1.362, -5.774], [-9.613, 1.366, -5.77], [-5.769, 1.366, -5.77], [-0.005, 0.002, -5.773], [-7.691, 0.027, -5.747], [-3.838, 0.002, -5.773], [0.0, 4.08, -3.846], [-7.693, 4.08, -3.846], [-3.846, 4.08, -3.846], [-9.616, 2.72, -3.846], [-5.77, 2.72, -3.846], [-1.923, 2.72, -3.846], [-9.616, 1.36, -1.923], [-5.77, 1.36, -1.923], [-1.923, 1.36, -1.923], [-7.693, 0.0, -1.923], [-3.846, 0.0, -1.923], [0.0, 0.0, -1.923], [-7.693, 4.08, 0.0], [-3.846, 4.08, 0.0], [0.0, 4.08, 0.0], [-5.77, 2.72, 0.0], [-1.923, 2.72, 0.0], [-9.616, 2.72, 0.0], [-5.77, 1.36, 1.923], [-1.923, 1.36, 1.923], [-9.616, 1.36, 1.923], [-3.846, 0.0, 1.923], [0.0, 0.0, 1.923], [-7.693, 0.0, 1.923], [-3.846, 4.08, 3.846], [0.0, 4.08, 3.846], [-7.693, 4.08, 3.846], [-1.923, 2.72, 3.846], [-9.616, 2.72, 3.846], [-5.77, 2.72, 3.846], [-1.93, 1.362, 5.77], [-9.617, 1.346, 5.762], [-5.766, 1.362, 5.77], [0.004, -0.003, 5.77], [-7.7, -0.004, 5.77], [-3.848, 0.013, 5.762], [-11.519, 4.02, 7.656], [-7.717, 4.019, 7.656], [-1.947, 2.778, 7.656], [-5.75, 2.778, 7.656], [-3.849, 4.161, 7.722], [-9.618, 2.636, 7.722], [-0.067, 5.374, 9.541], [-7.632, 5.374, 9.541], [-1.863, 1.422, 9.54], [-5.836, 1.421, 9.54], [-3.849, 0.121, 9.642], [-9.619, 1.235, 9.642], [-1.286, 2.147, 11.711], [-0.648, 4.646, 11.711], [-6.414, 2.149, 11.709], [-7.054, 4.644, 11.711], [-9.62, 2.045, 11.839], [-3.851, 4.749, 11.838], [-11.069, 3.371, 13.575], [-8.172, 3.371, 13.577], [-2.403, 3.422, 13.576], [-5.299, 3.422, 13.576], [-8.16, 0.677, 13.56], [-11.081, 0.677, 13.56], [-5.311, 0.676, 13.56], [-2.39, 0.676, 13.56], [-9.621, 4.751, 14.376], [-3.851, 2.042, 14.376], [-3.851, 4.772, 14.43], [-9.621, 2.02, 14.429], [-6.755, 2.035, 14.456], [-0.986, 4.757, 14.456], [-6.715, 4.757, 14.456], [-0.946, 2.035, 14.456], [-9.621, 3.392, 16.114], [-3.851, 3.4, 16.115], [-3.85, 0.682, 16.116], [-9.621, 0.67, 16.116], [-0.966, 0.676, 16.137], [-6.735, 3.396, 16.14], [-6.735, 0.676, 16.137], [-0.966, 3.396, 16.14], [-5.292, 2.037, 16.983], [-2.409, 2.037, 16.983], [-11.057, 2.033, 16.987], [-8.184, 2.033, 16.986], [-5.287, 4.759, 16.987], [-2.414, 4.759, 16.988], [-11.062, 4.755, 16.983], [-8.179, 4.755, 16.982], [-8.18, 0.675, 18.681], [-5.291, 0.677, 18.683], [-2.41, 0.677, 18.683], [-11.062, 0.675, 18.683], [-8.18, 3.395, 18.681], [-5.291, 3.397, 18.683], [-2.41, 3.398, 18.684], [-11.062, 3.395, 18.683], [-6.737, 2.036, 19.54], [-3.85, 2.038, 19.543], [-0.966, 2.036, 19.543], [-9.62, 2.035, 19.54], [-6.734, 4.756, 19.54], [-3.85, 4.757, 19.544], [-0.968, 4.756, 19.544], [-9.621, 4.755, 19.54], [-9.622, 0.674, 21.235], [-6.734, 0.675, 21.234], [-3.849, 0.678, 21.24], [-0.968, 0.677, 21.239], [-9.622, 3.396, 21.235], [-6.734, 3.396, 21.234], [-3.85, 3.397, 21.239], [-0.967, 3.396, 21.238], [-8.178, 2.033, 22.094], [-5.294, 2.037, 22.098], [-2.408, 2.039, 22.106], [-11.062, 2.036, 22.098], [-8.178, 4.755, 22.096], [-5.29, 4.756, 22.098], [-2.409, 4.757, 22.105], [-11.066, 4.756, 22.098]]}}], "notes_on_the_results": {"notes": ["the search could add or remove atoms at the chemical potentials given, as if from a reservoir, and the interface energy includes what that gained; had the two crystals been their only source, with pure elements left over, the same cells would give 2.58 J/m², or less if those elements reacted in turn"]}, "run_times": ["structure search with the learned potential PET-MAD, 9 runs (107 to 223 atoms): 486 to 1,635 s each on 16 vCPUs (AMD EPYC).", "r²SCAN relaxation in our DFT code, 2 runs (168 to 202 atoms): 253 to 501 s each on 16 vCPUs (AMD EPYC, Intel Xeon).", "r²SCAN single point in our DFT code (202 atoms): 1,835 s on 16 vCPUs (Intel Xeon).", "r²SCAN single point in our DFT code (168 atoms): 148 s on 16 vCPUs (AMD EPYC)."]}